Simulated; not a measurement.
{"material": "amorphous SiO₂/largely crystalline HfO₂ with an oxide layer of 75% Ti and 25% Bi", "family": "dipole layers between amorphous silica and largely crystalline hafnia", "design": {"dopant": "Ti", "codopant": "Bi", "share": 25}, "added_cations_1e14_per_cm2": {"Bi": 1.81, "Ti": 5.44}, "method": "Learned potentials made this structure. NEP89 quenched the two films, and PET-MAD relaxed them, and then, with every mass set to 25 u, melted the middle of the stack at 5000 K, held it at 3200 K for 4.5 ps, cooled it to 1400 K in 9 ps and then to 100 K, and relaxed it. r²SCAN at 500 eV (PAW, Γ point, dipole correction) then relaxed it for up to 12 steps, towards 0.12 eV/Å. Atoms tagged 0 stayed where the potentials put them, and those tagged 2 moved as one body. The undoped stacks' and crystalline oxides' values were calculated beforehand in the DFT code, with the same PAW files. A threshold shift is the vacuum step of a blank, which is the same stack with a layer of HfO₂, less this stack's.", "check_against_measurements": "This method missed its check: for six elements, differences between mean shifts were 0.32 V off, where 0.25 was allowed and predicting no change gives 0.44. That supports a large change's direction, and not its size. The other quantities are unchecked. No measured shift was compared for Bi. Measured with Ti alone, in other stacks: about +0.25 V for 1 nm of its oxide (Maeng et al., Applied Physics Letters 96, 082905, 2010).", "limits": "There is no silicon channel, gate metal or fixed charge, and the layer was put at the interface by hand. The potentials have no explicit long-range electrostatics. PET-MAD's energies favour large dipoles more than r²SCAN's do, so it probably exaggerates differences between layers. The slab's free faces can set its gap. The melt's height is fixed by an assumed volume for each oxide, which the added thickness mostly repeats.", "note": "This is one small glass. Its step scatters from glass to glass by 0.6 to 1.2 V, depending on the layer, so only the mean of many is a prediction. A state's shares are as the DFT code divides it among the atoms, and another division would give other shares.", "zero_of_the_shifts": "The blank only adds HfO₂ to HfO₂, which should shift nothing, yet its vacuum step lies 0.26 ± 0.05 V from that of the stack with no layer, for an unknown cause. So the zero of these shifts is unsure by about that much, and those from the blank were mostly more negative than the measured ones.", "threshold_shift_of_all_cells_V": {"mean": -0.28, "standard_error": 0.057, "cells": 126, "mean_from_the_stack_with_no_layer": -0.018}, "r2SCAN": {"vacuum_step_hafnia_less_silica_eV": -0.575, "slab_gap_eV": 2.31, "highest_filled_state_shares": {"O": 0.93, "Si": 0.0, "Hf": 0.06, "Ti": 0.0, "Bi": 0.0}, "lowest_empty_state_shares": {"O": 0.22, "Si": 0.0, "Hf": 0.03, "Ti": 0.74, "Bi": 0.0}, "threshold_shift_V": -0.791, "largest_force_left_eV_per_angstrom": 0.113, "dopants": {"Bi": {"effective_coordination_number": 2.96, "oxygen_bond_angstrom": 2.087, "share_of_its_oxygens_on_Si": 0.67, "share_of_its_oxygens_on_Hf": 0.33}, "Ti": {"effective_coordination_number": 4.73, "oxygen_bond_angstrom": 1.907, "share_of_its_oxygens_on_Si": 0.24, "share_of_its_oxygens_on_Hf": 0.8}}, "Si_O_Si_bridges": 40, "oxygens_on_one_Si": 17, "O_O_bonds": 0}, "structure_from_the_learned_potentials": {"cell_angstrom": [10.5, 10.5, 29.0], "elements": "O O O O O Si Si O Si Si Si Si O O O O O O Si O O O Si O Si Si O Si Si O O O O O O Si O O O O Si O O O O Si Si Si O O O Si Si Si O O O O O O O Si O O O Si O O Si Si O O Hf O O O Hf Hf O O O O Hf O O Hf O O Hf O Hf O O O Hf O O O O O Hf Hf O O O O O O O Hf O O O O O O O Hf Hf Hf Hf O O O O O Hf O O Hf Hf O O Hf Hf O O Hf Hf O Hf Hf O O Ti Ti Ti O O O O O O O O O O Ti Bi O O O Ti Ti O O Bi", "tags": "00011101110100101100001110110011101000110001010010101100001001111000111112211211212111211122221112222112222221121112112221112222221211211211122111111111111111111111111", "positions_angstrom": [[0.65, 7.372, 8.598], [7.923, 1.244, 8.827], [8.606, 9.774, 5.814], [10.409, 9.984, 13.058], [2.998, 10.476, 10.859], [7.598, 6.918, 10.077], [7.054, 9.508, 6.257], [5.061, 9.662, 12.102], [8.157, 2.81, 9.143], [6.116, 8.464, 12.486], [3.577, 5.791, 7.189], [4.556, 0.386, 11.172], [9.646, 9.429, 8.122], [1.666, 3.479, 5.262], [8.954, 7.848, 10.13], [0.365, 2.667, 7.36], [0.252, 7.062, 13.177], [1.31, 3.976, 9.901], [6.63, 6.561, 6.992], [2.725, 1.775, 6.884], [2.504, 6.864, 6.59], [7.392, 6.573, 8.437], [4.459, 3.415, 12.277], [4.166, 3.394, 13.869], [6.394, 7.949, 18.794], [6.426, 0.661, 8.564], [5.513, 0.418, 9.864], [10.086, 6.042, 14.176], [10.016, 9.482, 6.554], [9.395, 3.806, 5.49], [9.498, 2.925, 9.98], [7.85, 5.508, 10.823], [4.653, 1.832, 11.869], [0.58, 0.2, 6.371], [6.928, 6.762, 20.008], [1.262, 1.297, 7.373], [8.175, 3.65, 7.802], [7.003, 2.709, 5.563], [6.875, 3.277, 10.014], [2.243, 6.333, 11.035], [0.353, 3.848, 6.214], [1.536, 0.612, 8.802], [5.041, 6.431, 7.281], [5.779, 4.365, 12.134], [3.737, 4.37, 6.443], [4.321, 7.157, 14.916], [5.783, 1.675, 5.872], [3.136, 2.977, 5.878], [0.205, 3.669, 12.263], [4.432, 2.27, 5.145], [0.495, 4.141, 17.405], [7.929, 3.869, 6.216], [2.54, 5.008, 10.183], [1.495, 0.246, 10.336], [6.676, 9.743, 7.83], [6.801, 7.912, 6.087], [5.627, 1.62, 7.507], [6.175, 0.134, 5.431], [10.494, 9.437, 20.331], [0.434, 5.36, 6.83], [0.163, 8.031, 6.137], [10.198, 8.476, 9.307], [0.58, 9.366, 10.389], [5.373, 7.628, 13.701], [2.141, 9.428, 17.771], [0.928, 6.899, 7.043], [2.892, 5.455, 8.621], [7.207, 5.324, 6.105], [7.164, 4.142, 11.367], [0.369, 3.051, 10.812], [3.496, 4.059, 11.132], [0.493, 4.83, 14.916], [0.196, 0.259, 14.844], [1.545, 0.233, 21.842], [10.289, 8.338, 23.852], [7.477, 9.126, 13.059], [8.292, 1.728, 16.049], [3.292, 1.649, 22.325], [9.547, 9.403, 18.125], [8.898, 5.265, 13.409], [6.794, 0.28, 23.797], [6.408, 2.521, 16.264], [10.29, 6.898, 22.328], [3.208, 9.313, 20.058], [6.739, 4.169, 19.881], [8.609, 5.317, 19.696], [5.041, 8.012, 22.038], [3.077, 4.061, 19.606], [1.538, 10.426, 19.7], [4.872, 1.432, 18.299], [5.042, 9.486, 23.427], [8.552, 5.484, 21.843], [3.291, 0.28, 23.798], [8.538, 8.01, 22.041], [6.626, 2.64, 18.538], [4.987, 3.919, 17.98], [0.406, 8.825, 15.691], [6.788, 8.338, 23.855], [5.041, 2.764, 22.035], [6.793, 5.529, 23.797], [5.042, 4.235, 23.426], [1.405, 5.49, 19.651], [1.876, 6.592, 18.093], [10.294, 5.529, 23.802], [3.292, 5.531, 23.8], [3.292, 8.34, 23.853], [8.552, 0.232, 21.843], [1.544, 5.483, 21.843], [10.294, 0.278, 23.8], [8.969, 8.43, 16.618], [6.983, 9.265, 19.785], [8.542, 2.761, 22.04], [3.277, 6.565, 20.222], [3.324, 1.374, 20.192], [8.298, 1.333, 18.12], [1.541, 8.011, 22.042], [8.705, 10.231, 15.68], [3.367, 7.883, 18.542], [3.29, 6.9, 22.327], [6.789, 6.9, 22.328], [1.542, 9.485, 23.428], [2.952, 3.083, 16.47], [10.328, 4.011, 19.787], [0.927, 2.212, 14.352], [5.046, 0.237, 21.842], [10.293, 3.088, 23.849], [8.542, 9.484, 23.427], [6.79, 3.09, 23.851], [1.544, 2.761, 22.038], [1.544, 4.234, 23.427], [8.771, 10.275, 19.711], [3.294, 3.089, 23.852], [10.263, 6.516, 20.259], [4.943, 5.198, 19.681], [6.791, 1.651, 22.327], [10.146, 1.428, 20.047], [2.234, 10.426, 15.056], [8.545, 4.235, 23.427], [5.038, 0.027, 19.781], [6.669, 1.397, 20.178], [4.738, 3.736, 15.771], [10.293, 1.648, 22.326], [5.043, 5.485, 21.841], [8.499, 3.785, 18.035], [9.373, 3.497, 13.523], [1.179, 3.178, 15.784], [9.493, 4.982, 16.704], [4.747, 5.674, 15.413], [2.799, 7.372, 14.306], [1.567, 1.82, 18.487], [6.474, 7.676, 11.044], [0.833, 1.493, 11.095], [10.369, 1.816, 16.556], [8.781, 3.649, 15.453], [7.223, 7.985, 17.409], [8.039, 3.151, 12.302], [5.134, 6.705, 18.423], [2.217, 8.936, 15.963], [1.935, 7.894, 12.402], [3.978, 8.072, 16.254], [8.905, 1.522, 14.012], [5.111, 9.039, 18.454], [10.167, 2.578, 18.565], [3.282, 2.524, 18.607], [9.088, 6.236, 17.958], [9.371, 6.615, 15.532], [8.645, 0.198, 12.293]]}, "structure_after_r2SCAN": {"cell_angstrom": [10.5, 10.5, 29.0], "elements": "O O O O O Si Si O Si Si Si Si O O O O O O Si O O O Si O Si Si O Si Si O O O O O O Si O O O O Si O O O O Si Si Si O O O Si Si Si O O O O O O O Si O O O Si O O Si Si O O Hf O O O Hf Hf O O O O Hf O O Hf O O Hf O Hf O O O Hf O O O O O Hf Hf O O O O O O O Hf O O O O O O O Hf Hf Hf Hf O O O O O Hf O O Hf Hf O O Hf Hf O O Hf Hf O Hf Hf O O Ti Ti Ti O O O O O O O O O O Ti Bi O O O Ti Ti O O Bi", "tags": "00011101110100101100001110110011101000110001010010101100001001111000111112211211212111211122221112222112222221121112112221112222221211211211122111111111111111111111111", "positions_angstrom": [[0.65, 7.372, 8.598], [7.923, 1.244, 8.827], [8.606, 9.774, 5.814], [10.627, 10.127, 12.972], [3.024, 10.543, 10.862], [7.613, 6.975, 10.047], [7.054, 9.508, 6.257], [5.106, 9.729, 12.101], [8.125, 2.814, 9.143], [6.251, 8.596, 12.42], [3.577, 5.791, 7.189], [4.584, 0.445, 11.179], [9.646, 9.429, 8.122], [1.666, 3.479, 5.262], [8.99, 7.853, 10.119], [0.365, 2.667, 7.36], [0.492, 7.244, 13.014], [1.14, 4.148, 9.87], [6.63, 6.561, 6.992], [2.725, 1.775, 6.884], [2.504, 6.864, 6.59], [7.392, 6.573, 8.437], [4.38, 3.462, 12.21], [4.251, 3.519, 13.817], [6.67, 8.253, 18.622], [6.426, 0.661, 8.564], [5.515, 0.439, 9.857], [10.291, 6.211, 13.971], [10.016, 9.482, 6.554], [9.395, 3.806, 5.49], [9.421, 2.921, 10.044], [7.793, 5.548, 10.767], [4.71, 1.89, 11.862], [0.58, 0.2, 6.371], [7.299, 7.121, 19.824], [1.262, 1.297, 7.373], [8.175, 3.65, 7.802], [7.003, 2.709, 5.563], [6.818, 3.288, 9.963], [2.409, 6.357, 11.022], [0.353, 3.848, 6.214], [1.536, 0.612, 8.802], [5.041, 6.431, 7.281], [5.552, 4.548, 11.858], [3.737, 4.37, 6.443], [4.558, 7.208, 14.823], [5.783, 1.675, 5.872], [3.136, 2.977, 5.878], [0.145, 3.658, 12.27], [4.432, 2.27, 5.145], [0.726, 4.365, 17.164], [7.929, 3.869, 6.216], [2.495, 5.015, 10.164], [1.517, 0.283, 10.342], [6.676, 9.743, 7.83], [6.801, 7.912, 6.087], [5.627, 1.62, 7.507], [6.175, 0.134, 5.431], [10.791, 9.788, 20.119], [0.434, 5.36, 6.83], [0.163, 8.031, 6.137], [10.229, 8.494, 9.313], [0.613, 9.395, 10.382], [5.595, 7.731, 13.641], [2.43, 9.732, 17.622], [0.928, 6.899, 7.043], [2.892, 5.455, 8.621], [7.207, 5.324, 6.105], [6.999, 4.241, 11.268], [0.33, 3.112, 10.794], [3.277, 3.895, 11.093], [0.644, 4.943, 14.663], [0.507, 0.412, 14.721], [1.832, 0.577, 21.671], [10.576, 8.682, 23.681], [7.616, 9.292, 12.92], [8.539, 1.859, 15.895], [3.579, 1.994, 22.154], [9.655, 9.603, 17.994], [9.028, 5.56, 13.196], [7.08, 0.624, 23.626], [6.669, 2.69, 16.136], [10.577, 7.242, 22.158], [3.512, 9.632, 19.913], [6.995, 4.504, 19.707], [8.88, 5.676, 19.522], [5.328, 8.357, 21.867], [3.323, 4.373, 19.415], [1.844, 10.766, 19.55], [5.131, 1.715, 18.122], [5.328, 9.83, 23.256], [8.839, 5.828, 21.672], [3.578, 0.624, 23.627], [8.825, 8.354, 21.87], [6.92, 2.95, 18.386], [5.242, 4.17, 17.834], [0.637, 8.984, 15.633], [7.074, 8.683, 23.684], [5.328, 3.108, 21.864], [7.08, 5.873, 23.626], [5.329, 4.579, 23.255], [1.675, 5.829, 19.494], [2.16, 6.912, 17.917], [10.581, 5.873, 23.631], [3.579, 5.875, 23.629], [3.579, 8.684, 23.682], [8.84, 0.577, 21.672], [1.831, 5.827, 21.672], [10.581, 0.622, 23.629], [9.202, 8.582, 16.484], [7.225, 9.601, 19.597], [8.829, 3.105, 21.869], [3.536, 6.869, 20.068], [3.606, 1.706, 20.027], [8.607, 1.636, 17.961], [1.828, 8.355, 21.871], [8.961, 10.4, 15.509], [3.66, 8.178, 18.431], [3.577, 7.244, 22.156], [7.076, 7.244, 22.158], [1.829, 9.829, 23.257], [3.198, 3.302, 16.392], [10.639, 4.343, 19.582], [1.482, 2.22, 14.249], [5.333, 0.581, 21.671], [10.58, 3.432, 23.679], [8.829, 9.828, 23.256], [7.077, 3.434, 23.68], [1.831, 3.105, 21.867], [1.831, 4.578, 23.256], [9.037, 10.603, 19.55], [3.581, 3.433, 23.681], [10.541, 6.85, 20.077], [5.174, 5.459, 19.54], [7.078, 1.995, 22.156], [10.405, 1.776, 19.901], [2.528, 10.389, 14.802], [8.832, 4.579, 23.256], [5.321, 0.326, 19.604], [6.96, 1.717, 19.998], [4.999, 3.854, 15.67], [10.58, 1.992, 22.155], [5.33, 5.83, 21.67], [8.759, 4.097, 17.914], [9.212, 3.768, 13.404], [1.463, 3.358, 15.538], [9.716, 5.19, 16.522], [5.099, 5.772, 15.331], [3.051, 7.208, 14.167], [1.81, 2.09, 18.314], [6.518, 7.79, 10.976], [0.863, 1.573, 11.032], [10.611, 2.057, 16.295], [8.876, 3.877, 15.302], [7.419, 8.195, 17.197], [7.774, 3.35, 12.37], [5.414, 6.987, 18.342], [2.445, 9.047, 15.9], [2.271, 7.951, 12.346], [4.183, 8.16, 16.117], [9.178, 1.74, 13.864], [5.378, 9.336, 18.253], [10.454, 2.887, 18.406], [3.553, 2.819, 18.421], [9.403, 6.523, 17.752], [9.599, 6.785, 15.331], [8.856, 0.342, 12.223]]}, "run_times": ["melt and quench of 2 cells with the learned potential PET-MAD, 64 runs (167 atoms): 2,158 to 6,281 s each on 4 vCPUs (AMD EPYC, Intel Xeon).", "r²SCAN relaxation, 128 runs (167 atoms): 103 to 1,185 s each on 16 vCPUs (AMD EPYC, Intel Xeon).", "HSE06 single point, 4 runs (167 atoms): 488 to 725 s each on 16 vCPUs (AMD EPYC, Intel Xeon)."]}